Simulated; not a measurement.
{"formula": "C3H9AlO9", "space_group": "R-3", "property": "spin–orbit splittings at the band edges", "method": {"name": "r²SCAN with spin–orbit coupling", "program": "dft", "known_error": "In our tests on 11 semiconductors with no atom heavier than tellurium, r²SCAN's split-off energies were typically 5% under the measured ones (in Carrier and Wei, arXiv:cond-mat/0403409), while its gaps are usually too narrow, and its spin splittings have had only one test against measurement (Sakano et al., arXiv:1205.3005)."}, "notes": ["The bands, and so the gap, were made self-consistent with spin–orbit coupling, with no atom moved.", "The crystal has an inversion, which with time reversal keeps every level twofold, so no band's spins are split.", "Coordinates of k are in the reciprocal axes of the conventional cell.", "The remaining notes are on the crystal's structure and ground state.", "In a crystal of molecules, the gap in r²SCAN+rVV10 was typically 35 to 45% narrower than by G₀W₀ in our tests."], "values": {"r²SCAN_gap_without_the_coupling_eV": 5.72, "r²SCAN_gap_with_the_coupling_eV": 5.72, "valence_top_at": "near k = (0.69, −0.4, 0.4)", "conduction_bottom_at": "zone-boundary point k = (0, 0, 1.5)", "valence_spin_splitting_meV": 0, "valence_spin_splitting_coefficient_α_eV_Å": 0, "conduction_spin_splitting_meV": 0, "conduction_spin_splitting_coefficient_α_eV_Å": 0}, "structure": {"cell": {"a": 9.498, "c": 16.7}, "sites": [["Al", "6c", 0, 0, 0.228], ["H", "18f", 0.013, 0.2636, 0.276], ["H", "18f", 0.0255, 0.2657, 0.1144], ["H", "18f", 0.0888, 0.8801, 0.6609], ["C", "18f", 0.0648, 0.5409, 0.7837], ["O", "18f", 0.0071, 0.8441, 0.7051], ["O", "18f", 0.0151, 0.8446, 0.1637], ["O", "18f", 0.0348, 0.444, 0.2593]], "relaxed_in": "r²SCAN+rVV10", "starting_structure": "a measured one from the Crystallography Open Database"}, "ground_state": {"method": "r²SCAN+rVV10", "program": "dft", "energy_above_hull_meV_per_atom": 66, "magnetic_order": "none"}, "notes_on_the_results": {"notes": ["Without the coupling, neither edge is a threefold level that lies clear of the other bands, so no split-off energy is given."]}, "run_times": {"this_property": ["r²SCAN single point (44 atoms, 3×3×3 k-mesh): 7 s on 4 vCPUs (AMD EPYC).", "r²SCAN single point (44 atoms, 108 k-points): 10 s on 16 vCPUs (AMD EPYC).", "r²SCAN single point with band energies, 3 runs (44 atoms, 3×3×3 k-mesh): from 9 s (bands at 33 k-points) to 15 s (bands at 48 k-points) on 16 vCPUs, summing to 33 s.", "r²SCAN+SOC single point with band energies (44 atoms, 3×3×3 k-mesh, with a search for the band edges over many further k-points): 14 s on 16 vCPUs (AMD EPYC).", "Together these used 16 vCPU-minutes."]}}